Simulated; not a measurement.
{"material": "amorphous C₉₁H₉ at 2.639 g/cm³", "nominal_atomic_percent": {"C": 91.0, "H": 9.0}, "how_its_cells_were_made": "Learned potentials (NEPs) cooled 6 melts of about 109 atoms (starting temperature 4000 K) at 140 K/ps, at the stated density. Of several coolings of each, the amorphous one of lowest energy was annealed by the learned potential PET-MAD. The amorphous ones were 3 from NEP89. VASP, in r²SCAN+rVV10 without spin, then relaxed each glass's atoms at 0 K. Springs hindered gas molecules from forming while it was hot. The density is an input. So fast a quench leaves far more dangling bonds than a real film has, and the composition may really crystallise or unmix.", "cells": 3, "density": {"method": "It's an input.", "g_per_cm3": 2.64}, "pressure": {"method": "The static pressure at that density, in r²SCAN+rVV10 by our DFT code.", "known_error": "It was within 1.5 GPa of VASP's in 19 films. It depends on the quench, and isn't a prediction of a deposited film's stress.", "gpa": 7.2}, "thermal_conductivity": {"method": "Calculated by the harmonic theory of Allen and Feldman, in r²SCAN+rVV10 without spin, by our plane-wave PAW DFT code. That relaxed each cell's atoms again at its volume, to 0.003 eV/Å, and found its force constants by perturbation theory, at 500 eV and the k-point (¼, ¼, ¼). They were interpolated to 4×4×4 wavevectors. The long-ranged forces of the Born charges are left out in every cell, where the filled and empty levels at that k-point, which may be a defect's, lie within 0.5 eV, and the levels there are smeared by 0.05 eV. A mode's diffusivity sums its couplings to the others by the heat flux, and we gave that sum's delta function a Gaussian's standard deviation of 2.7 to 2.9 meV, which is four spacings of the lower half of the modes. The modes have Bose–Einstein statistics, and the structure is frozen at every temperature. Anharmonicity, the long free paths of sound waves, any electrons' heat and a film's interfaces are left out.", "known_error": "It failed its check, and can read far too low. For 17 films of silicon nitride, silicon and carbon at room temperature, it gave a median 0.7 of the measured value, and 0.4 to 1.0 for eight in ten. It told them apart no better than one constant does. Hydrogenated silicon came out at a third of the measured value, and a bulk diamond-like carbon at under a tenth. Three carbon films read 0.8 to 1.5 at room temperature, and 0.4 to 0.9 at 100 K.", "numerical_tests": "In tests on ten networks' cells, more k-points moved the value at 300 K by 1% or less, and the Born charges' forces by up to 3%. Twice the atoms raised silicon's by 11%. VASP's force constants, with our own sum, agreed within about 1% in one cell.", "cautions": ["Some of these results are doubtful; see the notes after them."], "at_300_k_w_per_m_k": 1.88, "its_standard_error_over_the_cells": 0.1, "by_cell_at_300_k_w_per_m_k": {"1": 1.86, "2": 1.67, "3": 2.1}, "thermal_diffusivity_at_300_k_mm2_per_s": 0.974, "by_temperature_w_per_m_k": {"100 K": 0.437, "150 K": 0.819, "200 K": 1.21, "250 K": 1.57, "300 K": 1.88, "400 K": 2.35, "500 K": 2.67, "600 K": 2.89}, "notes_on_the_results": {"cautions": ["In cell 3, halving or doubling the Gaussian changes the value at 300 K by 11%.", "In every cell, halving or doubling the Gaussian changes the value at 100 K by 30 to 33%."]}}, "minimum_thermal_conductivity": {"method": "Cahill and Pohl's formula, for comparison, with the speeds of sound from Voigt's averages of VASP's r²SCAN+rVV10 elastic constants. For those a learned potential proposed how the ions follow a strain.", "known_error": "For 17 films, the value at 300 K was a median 0.75 of the measured one, and 0.55 to 1.5 for eight in ten. It told them apart no better than one constant does.", "longitudinal_and_transverse_speeds_km_per_s": [13.6, 8.09], "at_300_k_w_per_m_k": 1.9, "at_high_temperature_w_per_m_k": 4.6}, "thermodynamics": {"method": "Our harmonic sums over the same r²SCAN+rVV10 modes of our DFT code, at constant volume.", "known_error": "They weren't checked against measurements. They leave out anharmonicity, expansion, the glass transition and the configurational entropy.", "heat_capacity_j_per_g_k": {"100 K": 0.0911, "150 K": 0.222, "200 K": 0.383, "250 K": 0.557, "300 K": 0.729, "400 K": 1.04, "500 K": 1.29, "600 K": 1.48}, "vibrational_entropy_at_300_k_j_per_k_and_mole_of_atoms": 4.4, "zero_point_energy_mev_per_atom": 182.0}, "vibrations": {"method": "Our sums over the same harmonic r²SCAN+rVV10 modes and Allen–Feldman diffusivities of our DFT code, with the cells pooled. A participation ratio is 1 where all atoms share a mode's energy equally.", "known_error": "They weren't checked against measurements. In four cells of various glasses, VASP's wavenumbers agreed within about 5 cm⁻¹ (root mean square). So small a cell describes the lowest band poorly, and overstates a localised mode's participation ratio.", "columns": ["per cent of the modes", "their mean diffusivity in mm²/s", "per cent of the conductivity at 300 K", "their mean participation ratio at Γ"], "by_wavenumber_per_cm": {"0 to 200": [1.6, 3.085, 15.3, 0.45], "200 to 400": [9.0, 1.268, 30.3, 0.43], "400 to 600": [13.8, 0.937, 25.9, 0.47], "600 to 800": [16.9, 0.762, 17.5, 0.5], "800 to 1000": [13.9, 0.649, 7.6, 0.4], "1000 to 1200": [14.3, 0.378, 2.6, 0.34], "1200 to 1400": [15.5, 0.153, 0.6, 0.25], "1400 to 1600": [10.1, 0.071, 0.1, 0.13], "1600 to 1800": [1.8, 0.013, 0.0, 0.05], "2800 to 3000": [0.7, 0.002, 0.0, 0.01], "3000 to 3200": [1.2, 0.0, 0.0, 0.01], "3200 to 3400": [1.1, 0.0, 0.0, 0.01]}}, "notes_on_the_results": {"remarks": ["3 of the 6 melts ended with crystallites or stacked layers, and are left out."]}, "run_times": ["r²SCAN+rVV10 relaxation, perturbation theory and Allen–Feldman sums in our DFT code, 3 runs (108 to 110 atoms): 342 to 371 s each on 16 vCPUs (AMD EPYC)."]}